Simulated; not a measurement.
{"formula": "Ni2IrPt", "space_group": "P4/mmm", "property": "altermagnetism and spin splitting", "method": {"name": "r²SCAN", "program": "dft", "known_error": "Its classing of a given order agreed with a second analysis for all 137 antiferromagnets in our tests, so it is as sure as the calculated order and structure."}, "notes": ["The values leave out spin–orbit coupling.", "The remaining notes are on the crystal's structure and ground state.", "r²SCAN can give a metal moments that are too large, or that the real one lacks, and can choose the wrong order."], "values": {"is_altermagnet": false, "largest_spin_moment_within_a_sphere_μB": 0.81}, "structure": {"cell": {"a": 2.681, "c": 7.116}, "sites": [["Ni", "2g", 0, 0, 0.2437], ["Ir", "1c", 0.5, 0.5, 0], ["Pt", "1d", 0.5, 0.5, 0.5]], "relaxed_in": "r²SCAN", "starting_structure": "a calculated one from the Alexandria database"}, "ground_state": {"method": "r²SCAN", "program": "dft", "energy_above_hull_meV_per_atom": 36, "magnetic_order": "antiferromagnetic"}, "notes_on_the_results": {"notes": ["In the calculated order, spins are opposed in all of the Ni–Ni pairs at 2.68 Å and in all at 3.47 Å. The real crystal's pattern can be another.", "It isn't an altermagnet, since a translation takes one spin's atoms to the other's, which makes the two spins' bands the same at every k-point. None of the orders that were searched is one."]}}